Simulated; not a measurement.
{"material": "amorphous Ta₀.₇Pr₀.₃O₂.₂ on GaN", "family": "amorphous insulators on GaN and silicon carbide", "design": {"channel": "GaN", "host": "Ta", "guest": "Pr", "share": 0.3, "nitrogen": 0}, "what": "one cell of amorphous Ta₀.₇Pr₀.₃O₂.₂", "formula": "Pr9Ta21O66", "method": "Quenched from the melt with the learned potential PET-MAD, which also gave the vibrations, and relaxed with its cell in r²SCAN (our DFT code). The gap with vibrations is from one snapshot, so its difference from the gap at rest is noisy. A gap is at Γ. It passes over one filled level for every 20 anions, and up to as many empty ones that are spread over fewer than ten atoms. The optical permittivity is from r²SCAN in VASP.", "check_against_measurements": {"summary": "Barriers for holes were compared with 18 photoemission values from three groups, mostly of simple oxides on GaN. A change of insulator within one group's values was 0.63 eV off, against 1.03 eV for predicting no change, but among the metal oxides alone it was hardly better than predicting no change. Barriers for electrons failed the same check (1.6 eV off, no better than no change), and oxynitrides, the interface's own dipole and the other properties are unchecked.", "properties": {"barrier for holes": {"bar": "missed, with an error in a change of 0.63 eV, where 0.5 was allowed and predicting no change gives 1.03", "least_change_taken_as_resolved": "0.65 eV"}}, "failed": {"barrier for electrons": "an error in a change of 1.63 eV, against a bar of 0.50 and 1.60 for predicting no change"}}, "known_limit": "Against 12 measured cases on GaN and SiC, ten of this method's conduction edges were within about 0.8 eV, as often high as low. MgO's was about 3 eV too low, and that of an oxide of Al and Ti 1.5 eV too high. So a change in the barrier for electrons between insulators was no better than predicting none. Where our DFT code holds a lanthanide's 4f shell in the core, it uses pslibrary's PAW files with an added f projector. That projector was set by agreement with VASP, so a repeat in VASP isn't wholly independent.", "caveats": ["The learned potential treated Pr as La. DFT has Pr with its 4f shell in the core, so the edges leave out any 4f levels.", "By our own rule, a cell is partly crystallised if its cations' strongest Bragg peak is over half a perfect crystal's. Glassy ones have 0.15 to 0.4 of it, and some lie between.", "The hybrid's gaps of these glasses can miss those of real films by about 2 eV either way. Silica's is 9.9 eV against a measured 8.9 (Afanas'ev and Stesmans, 2000), and MgO's barriers on GaN are 2.3 eV for holes and 0.1 for electrons, against a measured 1.2 and 2.8 (Supardan and colleagues, 2019)."], "quench_ps": 14.1, "partly_crystallised": false, "density_g_cm3": 7.75, "optical_permittivity_zz": 4.27, "gap_ev": {"r2scan": 4.101, "hse06": 5.186, "dielectric_dependent_pbe0": 5.807, "dielectric_dependent_pbe0_with_vibrations": 5.442}, "cations": {"Pr": {"anions_around": 8.222, "median_bond_angstrom": 2.51}, "Ta": {"anions_around": 6.048, "median_bond_angstrom": 1.989}}, "largest_force_left_ev_angstrom": 0.018, "structure_from_learned_potential": {"lattice_angstrom": [[11.198, 0.0, 0.0], [0.0, 11.198, 0.0], [0.0, 0.0, 11.198]], "sites_fractional": [["Pr", 0.9841, 0.6936, 0.844], ["O", 0.5545, 0.3905, 0.0221], ["O", 0.2491, 0.8728, 0.1813], ["O", 0.5905, 0.58, 0.6546], ["Ta", 0.1963, 0.2821, 0.5081], ["Ta", 0.949, 0.1423, 0.1725], ["Ta", 0.4055, 0.0112, 0.9264], ["Ta", 0.5696, 0.2478, 0.573], ["O", 0.6862, 0.1751, 0.4775], ["O", 0.9939, 0.5297, 0.0546], ["O", 0.2686, 0.3543, 0.3836], ["Ta", 0.4593, 0.9725, 0.6329], ["O", 0.4578, 0.115, 0.5435], ["O", 0.3405, 0.4464, 0.829], ["O", 0.0688, 0.8767, 0.7409], ["Ta", 0.3771, 0.8736, 0.338], ["Ta", 0.1958, 0.8303, 0.0215], ["O", 0.0686, 0.2157, 0.645], ["Pr", 0.0482, 0.8803, 0.3212], ["O", 0.0377, 0.7299, 0.1877], ["O", 0.7983, 0.8377, 0.8019], ["O", 0.7083, 0.3338, 0.6547], ["O", 0.332, 0.8514, 0.9157], ["O", 0.4123, 0.2016, 0.9318], ["O", 0.7471, 0.4798, 0.8503], ["Pr", 0.6755, 0.0997, 0.2959], ["O", 0.5185, 0.2692, 0.7429], ["O", 0.0724, 0.4901, 0.8363], ["Ta", 0.4987, 0.2415, 0.0949], ["Pr", 0.4289, 0.4863, 0.3441], ["Pr", 0.0411, 0.0853, 0.8466], ["O", 0.0616, 0.3242, 0.1881], ["O", 0.1598, 0.1267, 0.455], ["O", 0.8025, 0.655, 0.6381], ["Pr", 0.1746, 0.4449, 0.0154], ["Pr", 0.7105, 0.2566, 0.8729], ["O", 0.311, 0.865, 0.651], ["Ta", 0.1514, 0.8323, 0.6049], ["O", 0.6426, 0.1659, 0.0618], ["O", 0.2373, 0.852, 0.4248], ["Ta", 0.515, 0.5586, 0.0553], ["O", 0.1799, 0.6744, 0.969], ["O", 0.1378, 0.4299, 0.5965], ["O", 0.8586, 0.5118, 0.2563], ["O", 0.2998, 0.5978, 0.4779], ["O", 0.9104, 0.4604, 0.6508], ["Ta", 0.27, 0.0912, 0.1647], ["O", 0.0583, 0.7263, 0.4846], ["O", 0.2296, 0.0327, 0.0017], ["O", 0.1025, 0.0698, 0.2133], ["O", 0.4363, 0.0591, 0.0966], ["O", 0.9982, 0.2875, 0.441], ["Ta", 0.7685, 0.9746, 0.7126], ["O", 0.7836, 0.7516, 0.2305], ["Ta", 0.7398, 0.4958, 0.6917], ["Ta", 0.3477, 0.2883, 0.7935], ["O", 0.351, 0.044, 0.304], ["O", 0.6131, 0.0401, 0.6916], ["O", 0.3647, 0.5285, 0.1135], ["O", 0.9144, 0.0678, 0.3688], ["O", 0.3697, 0.0547, 0.7628], ["O", 0.1802, 0.2662, 0.8448], ["O", 0.4983, 0.6195, 0.9027], ["O", 0.4676, 0.8978, 0.476], ["O", 0.0706, 0.508, 0.3705], ["Ta", 0.9078, 0.6382, 0.1449], ["O", 0.9165, 0.2757, 0.8197], ["Ta", 0.0222, 0.3686, 0.7346], ["Pr", 0.7321, 0.8893, 0.0063], ["Ta", 0.6635, 0.7339, 0.5819], ["O", 0.5854, 0.7278, 0.0825], ["Ta", 0.1424, 0.5781, 0.5064], ["O", 0.047, 0.8817, 0.9738], ["O", 0.5397, 0.8119, 0.6778], ["O", 0.5771, 0.9007, 0.2633], ["Ta", 0.9917, 0.1125, 0.5097], ["O", 0.3073, 0.2496, 0.1383], ["O", 0.6303, 0.6868, 0.4272], ["Ta", 0.6164, 0.7345, 0.2529], ["O", 0.8402, 0.018, 0.1541], ["O", 0.9772, 0.1735, 0.0174], ["O", 0.1637, 0.6682, 0.6696], ["O", 0.5184, 0.3769, 0.4918], ["O", 0.5275, 0.261, 0.2543], ["O", 0.7457, 0.8806, 0.5619], ["Pr", 0.3893, 0.6592, 0.7488], ["O", 0.5555, 0.9538, 0.9128], ["O", 0.7955, 0.0602, 0.8624], ["Ta", 0.9642, 0.3862, 0.3019], ["O", 0.8461, 0.7089, 0.0036], ["O", 0.4312, 0.7203, 0.2918], ["O", 0.0485, 0.9509, 0.5246], ["O", 0.8454, 0.2591, 0.246], ["O", 0.5889, 0.555, 0.2186], ["O", 0.8929, 0.0696, 0.6466], ["O", 0.3138, 0.2719, 0.6256]]}, "structure_after_r2scan": {"lattice_angstrom": [[10.365, -0.545, -0.133], [-0.545, 10.761, 0.118], [-0.133, 0.118, 11.798]], "sites_fractional": [["Pr", 0.9273, 0.6684, 0.8409], ["O", 0.5675, 0.4151, 0.024], ["O", 0.2783, 0.8704, 0.1655], ["O", 0.5075, 0.563, 0.6634], ["Ta", 0.1897, 0.2958, 0.5196], ["Ta", 0.9745, 0.1466, 0.1704], ["Ta", 0.4258, 0.9958, 0.922], ["Ta", 0.6397, 0.2337, 0.5912], ["O", 0.7616, 0.1666, 0.4945], ["O", 0.0016, 0.4844, 0.1039], ["O", 0.2947, 0.3493, 0.4042], ["Ta", 0.4292, 0.9612, 0.6187], ["O", 0.4975, 0.1165, 0.5421], ["O", 0.3583, 0.4306, 0.8515], ["O", 0.0473, 0.853, 0.7478], ["Ta", 0.3771, 0.8529, 0.3201], ["Ta", 0.1605, 0.8238, 0.029], ["O", 0.0266, 0.2414, 0.6346], ["Pr", 0.9985, 0.8661, 0.329], ["O", 0.054, 0.7424, 0.1623], ["O", 0.7858, 0.8234, 0.8194], ["O", 0.7912, 0.3376, 0.6688], ["O", 0.3295, 0.8338, 0.9333], ["O", 0.4732, 0.1955, 0.9137], ["O", 0.7274, 0.5028, 0.8287], ["Pr", 0.6874, 0.1093, 0.288], ["O", 0.5581, 0.3311, 0.7242], ["O", 0.1133, 0.4965, 0.8002], ["Ta", 0.5226, 0.2577, 0.0907], ["Pr", 0.4888, 0.4621, 0.37], ["Pr", 0.0395, 0.0695, 0.8486], ["O", 0.1048, 0.2978, 0.2081], ["O", 0.1318, 0.13, 0.48], ["O", 0.7134, 0.6735, 0.6219], ["Pr", 0.156, 0.3808, 0.9872], ["Pr", 0.7265, 0.2661, 0.8756], ["O", 0.2493, 0.9475, 0.5855], ["Ta", 0.1, 0.8329, 0.6032], ["O", 0.6768, 0.1925, 0.0675], ["O", 0.2179, 0.7918, 0.3871], ["Ta", 0.5143, 0.5854, 0.0434], ["O", 0.1296, 0.6778, 0.947], ["O", 0.1294, 0.4586, 0.5695], ["O", 0.8668, 0.5147, 0.2811], ["O", 0.3656, 0.6143, 0.4904], ["O", 0.8992, 0.5449, 0.6743], ["Ta", 0.288, 0.0666, 0.1564], ["O", 0.0255, 0.7099, 0.4876], ["O", 0.227, 0.013, 0.9966], ["O", 0.1108, 0.0383, 0.2133], ["O", 0.4613, 0.0505, 0.0824], ["O", 0.9969, 0.3038, 0.4283], ["Ta", 0.7388, 0.9699, 0.7488], ["O", 0.8114, 0.754, 0.2395], ["Ta", 0.6881, 0.5001, 0.6781], ["Ta", 0.3766, 0.2816, 0.7929], ["O", 0.3755, 0.039, 0.296], ["O", 0.65, 0.124, 0.726], ["O", 0.3394, 0.5494, 0.0496], ["O", 0.9073, 0.065, 0.3569], ["O", 0.3852, 0.0371, 0.7638], ["O", 0.2126, 0.2222, 0.8522], ["O", 0.5284, 0.6493, 0.9014], ["O", 0.4493, 0.8627, 0.4769], ["O", 0.1234, 0.5288, 0.3451], ["Ta", 0.9131, 0.6156, 0.1501], ["O", 0.9499, 0.3173, 0.8454], ["Ta", 0.9921, 0.4021, 0.7052], ["Pr", 0.7586, 0.8773, 0.0142], ["Ta", 0.542, 0.7134, 0.5759], ["O", 0.5827, 0.7564, 0.1006], ["Ta", 0.1833, 0.6151, 0.4791], ["O", 0.0041, 0.8826, 0.9773], ["O", 0.4248, 0.7916, 0.6851], ["O", 0.5859, 0.8994, 0.2886], ["Ta", 0.9473, 0.1118, 0.5125], ["O", 0.3239, 0.2364, 0.1074], ["O", 0.608, 0.6727, 0.4227], ["Ta", 0.6256, 0.7299, 0.2641], ["O", 0.8353, 0.0185, 0.1554], ["O", 0.0171, 0.1796, 0.0228], ["O", 0.1929, 0.6906, 0.6367], ["O", 0.6187, 0.3932, 0.519], ["O", 0.5488, 0.2769, 0.2477], ["O", 0.6225, 0.8999, 0.6272], ["Pr", 0.3192, 0.6431, 0.8151], ["O", 0.5837, 0.9454, 0.8897], ["O", 0.8162, 0.0605, 0.8835], ["Ta", 0.9969, 0.3942, 0.2906], ["O", 0.8166, 0.6547, 0.022], ["O", 0.4237, 0.7015, 0.2736], ["O", 0.9838, 0.934, 0.5172], ["O", 0.8613, 0.2634, 0.2291], ["O", 0.5937, 0.5575, 0.211], ["O", 0.8822, 0.0376, 0.6658], ["O", 0.3098, 0.2752, 0.6381]]}, "run_times": ["r²SCAN and HSE06 on the channel's crystal in our DFT code (4 atoms): 11 s on 16 vCPUs (Intel Xeon).", "melt, quench and vibrations of the glass with PET-MAD, 6 runs (96 atoms): 1,158 to 1,336 s each on 4 vCPUs (Intel Xeon).", "r²SCAN relaxation of the glass in our DFT code, 6 runs (96 atoms): 269 to 815 s each on 16 vCPUs (Intel Xeon).", "levels of the glass in our DFT code, once with HSE06 and twice with dielectric-dependent PBE0, 6 runs (96 atoms): 263 to 403 s each on 16 vCPUs (Intel Xeon).", "melt and quench of the insulator on the channel with PET-MAD, 10 runs (273 atoms): 866 to 1,313 s each on 16 vCPUs (AMD EPYC, Intel Xeon).", "r²SCAN relaxation of the stack in our DFT code, 10 runs (363 atoms): 395 to 1,153 s each on 16 vCPUs (Intel Xeon)."]}